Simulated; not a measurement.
{"formula": "C4H10SeSn", "space_group": "P2_1/c", "property": "Bader charges", "method": {"name": "r²SCAN+rVV10, with Bader's analysis of the density", "program": "our DFT code", "known_error": "In our tests on over 100 crystals, our DFT code's and VASP's mean charges of an element differed by 0.01 e in the median, and by about 0.3 e at most, in perchlorates, where our DFT code's match a calculation with all the electrons."}, "notes": ["Sites are numbered by element in the order of the structure's list, and are given only where an element's atoms differ by 0.05 e or more.", "A Bader charge is not an oxidation state: in a salt it's usually smaller, and in an alloy it also counts how the atoms share the space.", "Our own script averages the atoms' charges, and gives any maximum of the density on a bond between two like atoms of a non-metal or metalloid to those atoms.", "The values leave out spin–orbit coupling.", "The remaining notes are on the crystal's structure and ground state.", "In a crystal of molecules, the gap in r²SCAN+rVV10 was typically 35 to 45% narrower than by G₀W₀ in our tests."], "values": {"mean_charges_e": {"Sn": 1.61, "C": -0.52, "H": 0.03, "Se": 0.14}, "charges_of_unlike_sites_e": {"C1": -0.59, "C2": -0.45, "C3": -0.57, "C4": -0.45}, "mean_basin_volumes_Å3": {"Sn": 18.1, "C": 13.1, "H": 7.0, "Se": 29.1}}, "structure": {"cell": {"a": 9.046, "b": 11.077, "c": 6.801, "beta": 83.99}, "sites": [["Sn", "4e", 0.236, 0.0219, 0.1798], ["C", "4e", 0.0045, 0.0748, 0.2198], ["C", "4e", 0.2759, 0.6532, 0.8003], ["C", "4e", 0.2925, 0.0091, 0.8584], ["C", "4e", 0.3705, 0.1617, 0.2904], ["H", "4e", -0.0133, 0.1473, 0.328], ["H", "4e", 0.0223, 0.6082, 0.4237], ["H", "4e", 0.1711, 0.7019, 0.83], ["H", "4e", 0.3262, 0.6428, 0.9381], ["H", "4e", 0.2965, 0.2285, 0.3661], ["H", "4e", 0.3237, 0.583, 0.315], ["H", "4e", 0.3498, 0.7049, 0.6949], ["H", "4e", 0.386, 0.0687, 0.8119], ["H", "4e", 0.4403, 0.2051, 0.1702], ["H", "4e", 0.4403, 0.123, 0.3957], ["Se", "4e", 0.131, 0.0585, 0.7049]], "relaxed_in": "r²SCAN+rVV10", "starting_structure": "a measured one from the Crystallography Open Database"}, "ground_state": {"method": "r²SCAN+rVV10", "program": "our DFT code", "energy_above_hull_meV_per_atom": 240, "magnetic_order": "none"}, "notes_on_the_results": {"notes": ["The remaining notes are on the crystal's structure and ground state.", "Its volume ends 5% smaller than in the measured structure from which it began. The calculation leaves out thermal and zero-point expansion."]}, "run_times": {"this_property": ["Our DFT code, r²SCAN+rVV10 single point with Bader charges (64 atoms, 60 k-points): 30 s on 16 vCPUs (AMD EPYC)."]}}